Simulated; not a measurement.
{"material": "amorphous SiO₂/largely crystalline HfO₂ with an oxide layer of 75% Sr and 25% Ta", "family": "dipole layers between amorphous silica and largely crystalline hafnia", "design": {"dopant": "Sr", "codopant": "Ta", "share": 25}, "added_cations_1e14_per_cm2": {"Sr": 5.44, "Ta": 1.81}, "method": "Learned potentials made this structure. NEP89 quenched the two films, and PET-MAD relaxed them, and then, with every mass set to 25 u, melted the middle of the stack at 5000 K, held it at 3200 K for 4.5 ps, cooled it to 1400 K in 9 ps and then to 100 K, and relaxed it. r²SCAN at 500 eV (PAW, Γ point, dipole correction) then relaxed it for up to 12 steps, towards 0.12 eV/Å. Atoms tagged 0 stayed where the potentials put them, and those tagged 2 moved as one body. The undoped stacks' and crystalline oxides' values were calculated beforehand in the DFT code, with the same PAW files. A threshold shift is the vacuum step of a blank, which is the same stack with a layer of HfO₂, less this stack's.", "check_against_measurements": "This method missed its check: for six elements, differences between mean shifts were 0.32 V off, where 0.25 was allowed and predicting no change gives 0.44. That supports a large change's direction, and not its size. The other quantities are unchecked. Measured with Sr alone, in other stacks: the most negative of five caps of unknown dose (Kirsch et al., Applied Physics Letters, 2008), whose shifts were 0.25 to 0.6 V in size (Sivasubramani et al., VLSI Symposium 2007).", "limits": "There is no silicon channel, gate metal or fixed charge, and the layer was put at the interface by hand. The potentials have no explicit long-range electrostatics. PET-MAD's energies favour large dipoles more than r²SCAN's do, so it probably exaggerates differences between layers. The slab's free faces can set its gap. The melt's height is fixed by an assumed volume for each oxide, which the added thickness mostly repeats.", "note": "This is one small glass. Its step scatters from glass to glass by 0.6 to 1.2 V, depending on the layer, so only the mean of many is a prediction. A state's shares are as the DFT code divides it among the atoms, and another division would give other shares.", "zero_of_the_shifts": "The blank only adds HfO₂ to HfO₂, which should shift nothing, yet its vacuum step lies 0.26 ± 0.05 V from that of the stack with no layer, for an unknown cause. So the zero of these shifts is unsure by about that much, and those from the blank were mostly more negative than the measured ones.", "threshold_shift_of_all_cells_V": {"mean": -0.908, "standard_error": 0.078, "cells": 128, "mean_from_the_stack_with_no_layer": -0.643}, "r2SCAN": {"vacuum_step_hafnia_less_silica_eV": -0.516, "slab_gap_eV": 4.386, "highest_filled_state_shares": {"O": 0.94, "Si": 0.0, "Hf": 0.05, "Sr": 0.01, "Ta": 0.0}, "lowest_empty_state_shares": {"O": 0.39, "Si": 0.0, "Hf": 0.61, "Sr": 0.0, "Ta": 0.0}, "threshold_shift_V": -0.899, "largest_force_left_eV_per_angstrom": 0.06, "dopants": {"Sr": {"effective_coordination_number": 5.31, "oxygen_bond_angstrom": 2.497, "share_of_its_oxygens_on_Si": 0.25, "share_of_its_oxygens_on_Hf": 0.61}, "Ta": {"effective_coordination_number": 4.41, "oxygen_bond_angstrom": 1.898, "share_of_its_oxygens_on_Si": 0.0, "share_of_its_oxygens_on_Hf": 0.56}}, "Si_O_Si_bridges": 46, "oxygens_on_one_Si": 4, "O_O_bonds": 0}, "structure_from_the_learned_potentials": {"cell_angstrom": [10.5, 10.5, 29.0], "elements": "O O O O O Si Si O Si Si Si O Si Si O O O Si O Si Si O O Si Si Si O O O O O Si O O O O O O O O Si O O O Si O O O O O O O O Si O O O Si Si O Si Si Si O Si O Si O O O O O Hf O O O Hf O Hf O O O O O O O Hf O O O Hf Hf O O O O Hf O O O O O O Hf Hf O Hf O Hf O O Hf O O Hf Hf O O Hf O Hf O Hf O Hf O Hf O O Hf O Hf O O Hf O O O O O O O Hf Hf O O Sr Ta Sr O Sr O O O Sr O O Sr Sr Ta O O O", "tags": "1010110000001111001011010011000100110011101000010101110010110100101101102112222212121122122122212121111111122221112221122112111222121212212112111111111111111111111", "positions_angstrom": [[9.702, 7.273, 10.483], [6.463, 9.793, 5.155], [8.598, 5.631, 12.366], [7.145, 3.904, 5.536], [7.226, 6.275, 14.493], [9.319, 0.743, 8.917], [5.062, 9.721, 5.993], [4.737, 3.018, 6.079], [2.286, 0.317, 6.072], [1.471, 7.931, 7.341], [6.609, 5.971, 8.428], [3.157, 4.156, 7.809], [2.258, 5.666, 11.542], [9.68, 5.795, 11.186], [1.198, 8.15, 8.962], [2.744, 7.131, 11.928], [5.326, 6.929, 8.053], [5.747, 4.28, 6.27], [3.173, 4.581, 12.326], [3.699, 2.698, 7.268], [0.165, 8.568, 10.158], [4.942, 3.264, 10.839], [3.79, 0.089, 5.436], [4.715, 3.914, 12.342], [8.681, 3.822, 6.103], [6.807, 9.943, 8.422], [9.86, 9.919, 9.704], [3.082, 9.722, 12.608], [4.597, 8.189, 5.883], [6.177, 4.528, 7.821], [0.676, 4.201, 8.447], [4.084, 2.159, 10.033], [8.748, 3.639, 7.723], [8.982, 10.395, 5.216], [0.66, 5.45, 11.817], [6.578, 6.339, 10.017], [1.889, 9.407, 6.784], [8.011, 6.479, 7.707], [9.792, 2.138, 9.626], [7.669, 0.758, 8.879], [2.163, 4.146, 9.073], [4.516, 2.015, 8.487], [5.902, 4.998, 12.54], [9.978, 0.842, 7.432], [9.97, 1.032, 5.816], [5.452, 10.163, 7.532], [8.366, 7.775, 5.393], [2.518, 2.782, 9.983], [2.732, 6.909, 7.089], [0.869, 8.885, 11.602], [0.962, 0.732, 5.208], [1.789, 7.999, 14.146], [4.078, 0.735, 10.82], [2.065, 8.427, 12.628], [9.45, 2.54, 5.456], [2.49, 1.681, 6.946], [6.796, 7.495, 12.18], [7.912, 9.303, 5.734], [6.213, 7.823, 10.674], [6.851, 8.963, 9.713], [9.066, 6.73, 6.447], [7.114, 6.01, 12.924], [4.341, 6.862, 6.744], [4.889, 5.607, 5.839], [4.52, 9.947, 11.807], [9.337, 5.275, 5.766], [9.738, 3.635, 8.985], [4.777, 8.559, 10.956], [0.046, 7.358, 6.778], [2.473, 5.449, 9.952], [9.244, 4.685, 10.094], [7.828, 9.237, 7.367], [9.427, 9.498, 22.305], [2.581, 2.012, 15.356], [4.008, 2.417, 20.115], [0.04, 0.748, 22.026], [6.759, 7.747, 23.396], [5.607, 2.497, 23.836], [4.168, 2.496, 22.316], [2.799, 9.489, 23.778], [0.839, 8.156, 18.982], [0.355, 5.998, 23.841], [9.572, 4.425, 18.234], [5.608, 6.001, 23.836], [3.385, 5.651, 15.768], [5.667, 9.564, 16.093], [6.76, 4.248, 23.401], [2.798, 5.992, 23.789], [3.505, 9.522, 20.004], [0.041, 4.246, 22.029], [9.425, 2.498, 22.308], [2.632, 7.594, 19.682], [2.762, 0.746, 21.83], [5.288, 4.246, 22.02], [2.799, 2.488, 23.794], [6.199, 0.606, 18.522], [9.426, 5.998, 22.304], [1.474, 5.758, 19.564], [0.356, 2.495, 23.845], [1.411, 2.545, 19.963], [9.257, 2.548, 20.166], [3.692, 0.958, 17.932], [8.674, 9.527, 20.029], [5.452, 2.562, 18.395], [3.295, 3.727, 16.348], [6.726, 5.887, 19.837], [10.399, 6.391, 18.476], [5.289, 7.744, 22.01], [4.17, 5.994, 22.315], [2.765, 7.734, 21.83], [8.046, 2.501, 23.773], [7.69, 7.652, 19.728], [6.903, 4.001, 17.87], [3.871, 5.986, 20.206], [1.508, 7.743, 23.415], [1.506, 4.243, 23.421], [8.015, 4.248, 21.816], [8.635, 7.32, 17.965], [2.391, 7.385, 15.988], [8.015, 0.752, 21.816], [6.756, 0.748, 23.399], [9.245, 6.087, 20.221], [2.636, 0.925, 19.715], [8.047, 9.498, 23.766], [2.697, 4.202, 19.665], [10.493, 1.564, 13.328], [7.88, 0.927, 19.691], [2.763, 4.235, 21.837], [0.357, 9.495, 23.843], [4.172, 9.494, 22.307], [8.986, 1.172, 18.09], [1.508, 0.744, 23.417], [8.099, 2.648, 14.603], [0.043, 7.748, 22.021], [7.931, 4.312, 19.644], [5.608, 9.498, 23.829], [8.047, 6.001, 23.768], [2.975, 9.48, 16.27], [8.018, 7.745, 21.814], [6.071, 8.366, 18.822], [1.163, 0.644, 18.212], [5.286, 0.748, 22.014], [10.489, 2.571, 18.36], [4.869, 9.605, 17.794], [5.042, 2.781, 16.383], [0.553, 10.474, 15.61], [6.984, 8.754, 14.345], [9.52, 1.458, 14.866], [2.225, 1.802, 12.85], [1.809, 3.579, 17.713], [8.452, 4.525, 15.951], [4.547, 2.776, 13.421], [10.313, 2.531, 16.266], [5.678, 10.267, 12.825], [9.643, 9.492, 17.387], [8.441, 10.424, 15.14], [4.128, 4.192, 18.224], [6.044, 1.377, 14.721], [5.438, 6.13, 17.848], [2.049, 0.571, 16.466], [3.512, 7.668, 17.836], [0.692, 6.715, 16.611], [6.728, 2.651, 19.998]]}, "structure_after_r2SCAN": {"cell_angstrom": [10.5, 10.5, 29.0], "elements": "O O O O O Si Si O Si Si Si O Si Si O O O Si O Si Si O O Si Si Si O O O O O Si O O O O O O O O Si O O O Si O O O O O O O O Si O O O Si Si O Si Si Si O Si O Si O O O O O Hf O O O Hf O Hf O O O O O O O Hf O O O Hf Hf O O O O Hf O O O O O O Hf Hf O Hf O Hf O O Hf O O Hf Hf O O Hf O Hf O Hf O Hf O Hf O O Hf O Hf O O Hf O O O O O O O Hf Hf O O Sr Ta Sr O Sr O O O Sr O O Sr Sr Ta O O O", "tags": "1010110000001111001011010011000100110011101000010101110010110100101101102112222212121122122122212121111111122221112221122112111222121212212112111111111111111111111", "positions_angstrom": [[9.657, 7.305, 10.454], [6.463, 9.793, 5.155], [8.517, 5.718, 12.348], [7.145, 3.904, 5.536], [7.091, 6.469, 14.45], [9.28, 0.778, 8.897], [5.062, 9.721, 5.993], [4.737, 3.018, 6.079], [2.286, 0.317, 6.072], [1.471, 7.931, 7.341], [6.609, 5.971, 8.428], [3.157, 4.156, 7.809], [2.195, 5.771, 11.518], [9.619, 5.84, 11.181], [1.172, 8.17, 8.945], [2.628, 7.25, 11.917], [5.326, 6.929, 8.053], [5.747, 4.28, 6.27], [3.138, 4.713, 12.294], [3.699, 2.698, 7.268], [0.097, 8.601, 10.097], [4.924, 3.441, 10.722], [3.79, 0.089, 5.436], [4.661, 4.006, 12.256], [8.681, 3.822, 6.103], [6.807, 9.943, 8.422], [9.775, 9.923, 9.632], [3.012, 9.853, 12.481], [4.597, 8.189, 5.883], [6.177, 4.528, 7.821], [0.676, 4.201, 8.447], [4.1, 2.239, 10.026], [8.748, 3.639, 7.723], [8.982, 10.395, 5.216], [0.605, 5.511, 11.806], [6.558, 6.379, 10.01], [1.889, 9.407, 6.784], [8.011, 6.479, 7.707], [9.774, 2.155, 9.622], [7.637, 0.793, 8.835], [2.162, 4.184, 9.075], [4.516, 2.015, 8.487], [5.829, 5.094, 12.534], [9.978, 0.842, 7.432], [9.97, 1.032, 5.816], [5.452, 10.163, 7.532], [8.366, 7.775, 5.393], [2.514, 2.83, 9.99], [2.732, 6.909, 7.089], [0.783, 9.026, 11.503], [0.962, 0.732, 5.208], [1.561, 8.335, 14.046], [4.147, 0.824, 10.784], [1.965, 8.598, 12.535], [9.45, 2.54, 5.456], [2.49, 1.681, 6.946], [6.739, 7.598, 12.154], [7.912, 9.303, 5.734], [6.165, 7.873, 10.653], [6.857, 8.99, 9.71], [9.066, 6.73, 6.447], [7.03, 6.129, 12.898], [4.341, 6.862, 6.744], [4.889, 5.607, 5.839], [4.494, 10.032, 11.773], [9.337, 5.275, 5.766], [9.732, 3.656, 8.993], [4.736, 8.637, 10.902], [0.046, 7.358, 6.778], [2.423, 5.518, 9.929], [9.22, 4.712, 10.088], [7.828, 9.237, 7.367], [9.026, 10.05, 22.178], [2.272, 2.513, 15.219], [3.636, 2.955, 19.981], [-0.361, 1.301, 21.898], [6.357, 8.3, 23.268], [5.206, 3.05, 23.708], [3.767, 3.048, 22.188], [2.398, 10.042, 23.65], [0.48, 8.686, 18.844], [-0.046, 6.551, 23.714], [9.237, 4.939, 18.113], [5.207, 6.554, 23.708], [3.094, 6.155, 15.671], [5.417, 9.812, 16.05], [6.358, 4.801, 23.274], [2.397, 6.545, 23.662], [3.136, 10.062, 19.874], [-0.361, 4.799, 21.901], [9.023, 3.051, 22.18], [2.261, 8.121, 19.571], [2.361, 1.299, 21.703], [4.886, 4.798, 21.892], [2.398, 3.041, 23.667], [5.849, 1.13, 18.358], [9.025, 6.551, 22.176], [1.112, 6.284, 19.396], [-0.046, 3.048, 23.718], [1.042, 3.085, 19.846], [8.887, 3.079, 20.038], [3.339, 1.474, 17.804], [8.322, 10.076, 19.905], [5.096, 3.087, 18.272], [2.979, 4.23, 16.237], [6.376, 6.42, 19.691], [10.032, 6.919, 18.33], [4.888, 8.297, 21.882], [3.769, 6.547, 22.187], [2.364, 8.286, 21.702], [7.645, 3.054, 23.646], [7.339, 8.19, 19.61], [6.553, 4.516, 17.756], [3.49, 6.517, 20.078], [1.106, 8.296, 23.287], [1.104, 4.796, 23.294], [7.614, 4.8, 21.689], [8.28, 7.892, 17.827], [2.093, 7.864, 15.93], [7.614, 1.305, 21.688], [6.355, 1.301, 23.271], [8.883, 6.633, 20.082], [2.271, 1.467, 19.597], [7.645, 10.051, 23.638], [2.339, 4.741, 19.538], [10.259, 1.962, 13.17], [7.508, 1.464, 19.563], [2.362, 4.788, 21.71], [-0.045, 10.048, 23.715], [3.771, 10.047, 22.18], [8.613, 1.721, 17.962], [1.106, 1.296, 23.289], [7.799, 2.979, 14.421], [-0.358, 8.301, 21.893], [7.573, 4.843, 19.526], [5.206, 10.05, 23.701], [7.646, 6.554, 23.64], [2.688, 10.004, 16.132], [7.616, 8.298, 21.686], [5.69, 8.892, 18.781], [0.815, 1.167, 18.094], [4.884, 1.3, 21.886], [10.144, 3.084, 18.247], [4.529, 10.085, 17.7], [4.721, 3.262, 16.237], [0.278, 10.948, 15.5], [6.892, 8.95, 14.377], [9.267, 1.855, 14.703], [2.041, 1.961, 12.774], [1.472, 4.061, 17.571], [8.134, 4.8, 15.88], [4.437, 2.772, 13.203], [9.974, 2.979, 16.118], [5.616, 10.325, 12.834], [9.358, 10.044, 17.343], [8.181, 10.828, 15.039], [3.787, 4.721, 18.088], [5.82, 1.593, 14.745], [5.128, 6.658, 17.698], [1.758, 1.095, 16.366], [3.182, 8.191, 17.738], [0.378, 7.209, 16.489], [6.354, 3.178, 19.874]]}, "run_times": ["melt and quench of 2 cells with the learned potential PET-MAD, 64 runs (163 atoms): 2,571 to 5,003 s each on 4 vCPUs (AMD EPYC, Intel Xeon).", "r²SCAN relaxation, 128 runs (163 atoms): 130 to 856 s each on 16 vCPUs (AMD EPYC, Intel Xeon).", "HSE06 single point, 4 runs (163 atoms): 419 to 709 s each on 16 vCPUs (AMD EPYC, Intel Xeon)."]}